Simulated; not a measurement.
{"formula": "CuCl", "space_group": "F-43m", "property": "the elastic constants, and the bulk, shear and Young's moduli", "method": {"name": "small strains, starting from the crystal as relaxed in LDA", "program": "our DFT code", "run_in": "LDA", "as_run": ["Our DFT code strained the relaxed crystal, in LDA."], "in_general": "The cell is strained slightly along each independent direction, its atoms are relaxed, and the elastic constants are read from the stresses, in the ground state's own method and magnetic order. The moduli are Hill's means for a dense polycrystal at 0 K. They say how a perfect crystal gives at first, and nothing of when it yields or breaks. Our DFT code, VASP or ABINIT gives the forces and stresses, and our own scripts fit the constants to them. Outside our DFT code they also relax the atoms, and they correct VASP's stress for its cutoff."}, "notes": ["Our DFT code strained the relaxed crystal, in LDA."], "structure": {"cell": {"a": 5.208}, "sites": [["Cu", "4a", 0, 0, 0], ["Cl", "4c", 0.25, 0.25, 0.25]], "relaxed_in": "LDA", "starting_structure": "a measured one from the Crystallography Open Database"}, "values": {"bulk_modulus_in_GPa": 74, "shear_modulus_in_GPa": 12, "Young's_modulus_in_GPa": 35}, "notes_on_the_results": {"notes": ["Elastic constants in GPa (atoms relaxed under strains of about 1%): C₁₁ = 83.7, C₁₂ = 69.6, C₄₄ = 18.3.", "A polycrystal, by Hill's mean: bulk modulus 74.3 GPa, shear modulus 12.4 GPa, Young's modulus 35.4 GPa, Poisson's ratio 0.42."]}, "run_times": {"this_calculation": ["Our DFT code, LDA relaxation in a fixed cell for the elastic constants, 2 runs (2 atoms, 11×11×11 k-mesh, 3 steps): 7 to 8 s each on 4 vCPUs (Intel Xeon)."]}}